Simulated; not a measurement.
{"formula": "AgCuS", "space_group": "Pnma", "property": "phonon spectrum", "method": {"name": "harmonic phonons by finite displacements in r²SCAN", "program": "The DFT code for the forces and phonopy 4.13 for the interpolation, with our own scripts for the force constants and sums", "known_error": "In our tests of r²SCAN on insulators without moments, the highest optical frequency at Γ, without any longitudinal shift, was typically 1.3% from the measured one (91 crystals) and the entropy at 298 K 1.2% (62), with nine in ten within about 6 and 4%, but one soft polar mode was 30% too low."}, "notes": ["The force constants are from frozen waves at 8 distinct wavevectors, on a superlattice that is at least 7 Å across.", "The LO–TO splitting is from Born charges and ε∞ found by perturbation theory with r²SCAN.", "On a superlattice under 10 Å across the displacements may be off by 5% or more, since it has few of the long waves on which they rest.", "The sums over the modes are given whether or not the crystal survives to each temperature, and leave out anharmonicity and thermal expansion.", "An instability between the calculated wavevectors could be missed, as could a weak one to a uniform strain.", "The Debye temperature is that of a Debye spectrum with the same mean frequency, and can lie far from the usual one, which rests on the sound waves.", "The dispersion's lines are in the reciprocal axes of the conventional cell, and run from Γ up to the wave that doubles the primitive cell. A point with * is interpolated, which is least sure for the lowest branches, and can make a real mode imaginary. At ζ = 0 the longitudinal modes have their shift for that direction. On a superlattice under 10 Å across, a low mode with * can be off by half or more, as one was in our test of HfVGe.", "Wavevectors q are in the reciprocal axes of the conventional cell.", "The remaining notes are on the crystal's structure and ground state.", "A measured crystal that otherwise matches it is reported with a distortion to a lower symmetry, which the calculated one lacks.", "r²SCAN puts Cu's and Ag's filled d levels too high, so such a compound's gap is typically 0.6 to 1.1 eV too narrow, and can close."], "values": {"has_imaginary_modes": false, "highest_frequency_cm-1": 347, "optical_frequencies_at_gamma_cm-1": [31, 31, 40, 45, 47, 48, 54, 55, 55, 57, 59, 63, 70, 80, 81, 100, 100, 123, 138, 142, 147, 208, 252, 256, 262, 266, 267, 288, 291, 319, 325, 337, 343], "frequencies_at_zone_boundary_cm-1": {"q = (1/2, 0, 0)": [22, 22, 24, 24, 38, 38, 47, 47, 50, 50, 55, 55, 62, 62, 76, 76, 79, 79, 101, 101, 118, 118, 142, 142, 242, 242, 251, 251, 274, 274, 289, 289, 322, 322, 340, 340], "q = (0, 1/2, 1/2)": [23, 23, 26, 26, 38, 38, 50, 50, 55, 55, 61, 61, 70, 70, 85, 85, 86, 86, 136, 136, 159, 159, 160, 160, 226, 226, 259, 259, 306, 306, 307, 307, 331, 331, 334, 334], "q = (1/2, 1/2, 1/2)": [25, 25, 25, 25, 46, 46, 46, 46, 57, 57, 57, 57, 84, 84, 84, 84, 103, 103, 103, 103, 160, 160, 160, 160, 245, 245, 245, 245, 307, 307, 307, 307, 332, 332, 332, 332], "q = (0, 0, 1/2)": [30, 30, 30, 30, 37, 37, 48, 48, 49, 49, 60, 60, 62, 62, 76, 76, 96, 96, 105, 105, 120, 120, 144, 144, 234, 234, 268, 268, 306, 306, 306, 306, 311, 311, 314, 314], "q = (1/2, 0, 1/2)": [31, 31, 32, 32, 45, 45, 47, 47, 60, 60, 63, 63, 66, 66, 66, 66, 96, 96, 101, 101, 122, 122, 134, 134, 255, 255, 256, 256, 308, 308, 308, 308, 309, 309, 310, 310], "q = (0, 1/2, 0)": [31, 31, 34, 34, 47, 47, 48, 48, 54, 54, 65, 65, 80, 80, 86, 86, 88, 88, 136, 136, 158, 158, 158, 158, 226, 226, 262, 262, 316, 316, 316, 316, 327, 327, 331, 331], "q = (1/2, 1/2, 0)": [31, 31, 31, 31, 48, 48, 48, 48, 64, 64, 64, 64, 86, 86, 86, 86, 105, 105, 105, 105, 158, 158, 158, 158, 247, 247, 247, 247, 316, 316, 316, 316, 329, 329, 329, 329]}, "dispersion_cm-1": {"(ζ, 0, 0)": {"ζ = 0": [0, 0, 0, 31, 35, 40, 45, 47, 48, 54, 55, 55, 57, 59, 63, 70, 80, 81, 100, 100, 123, 138, 142, 147, 208, 252, 256, 262, 266, 278, 288, 291, 319, 325, 337, 343], "ζ = 1/4*": [12, 13, 26, 30, 30, 43, 43, 47, 48, 54, 55, 57, 60, 62, 63, 73, 80, 81, 98, 105, 115, 133, 142, 144, 221, 251, 252, 260, 268, 277, 289, 290, 320, 324, 338, 342], "ζ = 1/2": [22, 22, 24, 24, 38, 38, 47, 47, 50, 50, 55, 55, 62, 62, 76, 76, 79, 79, 101, 101, 118, 118, 142, 142, 242, 242, 251, 251, 274, 274, 289, 289, 322, 322, 340, 340]}, "(0, ζ, 0)": {"ζ = 0": [0, 0, 0, 31, 31, 40, 45, 47, 48, 54, 55, 55, 57, 63, 64, 70, 80, 81, 100, 100, 123, 138, 142, 147, 208, 252, 256, 262, 266, 267, 291, 301, 319, 325, 337, 343], "ζ = 1/4*": [25, 27, 31, 36, 38, 44, 45, 50, 51, 53, 61, 70, 82, 83, 84, 85, 89, 98, 113, 114, 132, 138, 152, 153, 212, 245, 262, 265, 281, 286, 305, 310, 315, 316, 343, 347], "ζ = 1/2": [31, 31, 34, 34, 47, 47, 48, 48, 54, 54, 65, 65, 80, 80, 86, 86, 88, 88, 136, 136, 158, 158, 158, 158, 226, 226, 262, 262, 316, 316, 316, 316, 327, 327, 331, 331]}, "(0, 0, ζ)": {"ζ = 0": [0, 0, 0, 31, 31, 40, 47, 48, 54, 54, 55, 55, 57, 59, 63, 70, 80, 81, 100, 100, 123, 140, 142, 147, 213, 252, 256, 266, 267, 282, 288, 291, 319, 325, 337, 343], "ζ = 1/4*": [16, 19, 32, 33, 37, 41, 47, 47, 49, 53, 57, 58, 60, 63, 66, 79, 79, 90, 100, 102, 118, 137, 141, 146, 219, 249, 263, 269, 274, 292, 293, 297, 316, 321, 329, 335], "ζ = 1/2": [30, 30, 30, 30, 37, 37, 48, 48, 49, 49, 60, 60, 62, 62, 76, 76, 96, 96, 105, 105, 120, 120, 144, 144, 234, 234, 268, 268, 306, 306, 306, 306, 311, 311, 314, 314]}}, "density_of_states": {"bin_width_cm-1": 20, "percent_of_modes": [0, 12, 17, 10, 11, 5, 5, 6, 1, 0, 0, 3, 6, 4, 3, 10, 6, 2]}, "mean_frequency_cm-1": 148, "mean_frequency_by_element_cm-1": {"Ag": 71, "Cu": 117, "S": 257}, "debye_temperature_of_the_mean_frequency_K": 284, "widest_gap_cm-1": 46, "branch_groups": [{"branches": 24, "range_cm-1": [0, 162], "kinetic_energy_percent": {"Ag": 47, "Cu": 45}}, {"branches": 12, "range_cm-1": [208, 347], "kinetic_energy_percent": {"S": 83, "Cu": 11}}], "zero_point_energy_meV_per_atom": 27.6, "vibrational_free_energy_meV_per_atom": {"50 K": 26, "100 K": 18, "200 K": -9, "298 K": -47, "600 K": -207, "1000 K": -479}, "vibrational_entropy_J_per_K_mol_atoms": {"50 K": 9.2, "100 K": 19.0, "200 K": 32.7, "298 K": 41.8, "600 K": 58.7, "1000 K": 71.3}, "isochoric_heat_capacity_J_per_K_mol_atoms": {"50 K": 11.4, "100 K": 17.1, "200 K": 21.9, "298 K": 23.5, "600 K": 24.5, "1000 K": 24.8}, "isochoric_specific_heat_at_298_K_J_per_g_K": 0.346, "mean_on_site_force_constant_N_per_m": {"Ag": 55, "Cu": 71, "S": 138}, "rms_displacement_along_one_axis_at_298_K_Å": {"Ag": 0.192, "Cu": 0.146, "S": 0.122}, "rms_displacement_along_one_axis_at_0_K_Å": {"Ag": 0.057, "Cu": 0.056, "S": 0.054}, "rms_displacement_by_axis_at_298_K_Å": {"Ag": {"a": 0.145, "b": 0.197, "c": 0.226}, "Cu": {"a": 0.158, "b": 0.125, "c": 0.152}, "S": {"a": 0.13, "b": 0.119, "c": 0.116}}}, "structure": {"cell": {"a": 8.156, "b": 3.98, "c": 6.577}, "sites": [["Ag", "4c", 0.0127, 0.25, 0.1787], ["Cu", "4c", 0.24, 0.25, 0.8015], ["S", "4c", 0.2268, 0.25, 0.4519]], "relaxed_in": "r²SCAN", "starting_structure": "a measured one from the Crystallography Open Database"}, "ground_state": {"method": "r²SCAN", "program": "dft", "energy_above_hull_meV_per_atom": 17, "magnetic_order": "none"}, "notes_on_the_results": {"notes": ["The optical frequencies at Γ are without the shift of the longitudinal modes, which takes none above the highest.", "The zone's boundary is listed only where a wave doubles the cell. The softest mode there has 70% of its kinetic energy on Ag, 20% on Cu and 10% on S, and moves the atoms mostly along c. Ag moves furthest.", "The remaining notes are on the crystal's structure and ground state.", "The crystal's relaxation began in space group Pmc2_1 with 12 atoms in the primitive cell, and ended within 0.03 Å of the higher symmetry of space group Pnma."]}, "run_times": {"this_property": ["r²SCAN single point (12 atoms, 256 k-points): 39 s on 4 vCPUs (AMD EPYC).", "r²SCAN single point, 50 runs: from 22 s (12 atoms, 256 k-points) to 80 s (24 atoms, 128 k-points) on 16 vCPUs, summing to 40 min.", "r²SCAN DFPT permittivity and Born charges with their ground state (12 atoms, 200 k-points, further k-points of its own for the field's response): 77 s on 16 vCPUs (AMD EPYC).", "phonopy, phonon spectrum and thermal properties from given force constants (12 atoms): 3 s on 4 vCPUs (AMD EPYC).", "phonopy, phonon density of states from given force constants (12 atoms): 2 s on 4 vCPUs (AMD EPYC).", "phonopy, phonon dispersion from given force constants (12 atoms): 1 s on 4 vCPUs (AMD EPYC).", "Together these used 11 vCPU-hours."]}}